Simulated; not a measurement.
{"formula": "BiB3O6", "space_group": "P2_1/c", "property": "point defect", "of": {"defect": "Ge on B's site", "site": ["B", "4e", 0.319, 0.6614, 0.7941]}, "method": {"name": "r²SCAN supercell at one k-point, searched from several starting structures in PBEsol, relaxed in VASP, given its energies by single points in our DFT code, corrected for its size, and set against HSE06's band edges", "program": "VASP 6.6.1 for the supercells' structures, with our DFT code for their energies, our DFT code for the band edges and the permittivity, and pydefect 0.10.1 for the correction", "known_error": "Twenty donors' levels were 0.15 eV from measured ones on average, but the seven deeper than 0.1 eV were 0.4 off and the worst 1.4; formation energies were 0.5 eV off for Schottky and Frenkel pairs, nearly all in halides, and a like calculation of neutral oxygen vacancies was 0.8 eV off. All those tests but the oxygen vacancies' had VASP's energies for the supercells, and not our DFT code's. The cells weren't relaxed again in our DFT code, which would usually change the energies only slightly."}, "notes": ["Only the nearest neighbours are listed, so longer bonds may be left out. In such a compound of Bi, HSE06's gap may be too wide as well as too narrow, and the levels' depths err with it. The edges' error also passes into the formation energies of charged states, and of those with a shallow or localised carrier.", "The remaining notes are on the crystal's structure and ground state.", "With spin–orbit coupling a gap in r²SCAN is usually too narrow, so it needn't be nearer the real one than the gap without."], "caution": "Some of these results are doubtful; see the notes after them.", "structure": {"cell": {"a": 4.263, "b": 11.713, "c": 7.278, "beta": 91.02}, "sites": [["Bi", "4e", 0.1609, 0.1149, 0.3695], ["B", "4e", 0.2, 0.0926, 0.8687], ["B", "4e", 0.3105, 0.6253, 0.4348], ["B", "4e", 0.319, 0.6614, 0.7941], ["O", "4e", 0.1481, 0.6266, 0.6173], ["O", "4e", 0.1929, 0.5296, 0.3215], ["O", "4e", 0.2117, 0.7223, 0.3246], ["O", "4e", 0.2288, 0.5795, 0.9389], ["O", "4e", 0.3441, 0.1581, 0.7258], ["O", "4e", 0.3559, 0.1162, 0.0411]], "relaxed_in": "r²SCAN", "starting_structure": "a calculated one from the Materials Project"}, "values": {"host_band_gap_eV": 4.93, "stable_charges": [1, -1], "transition_levels": [{"charges": "+1/-1", "above_valence_band_eV": 3.73, "below_conduction_band_eV": 1.21}], "formation_energy_with_fermi_level_at_valence_band_top_eV": {"+1": -1.23, "0": 3.04, "-1": 6.22}, "formation_energy_with_fermi_level_in_mid_gap_eV": 1.24, "growth_for_these_energies": {"favours_the_defect": "most", "chemical_potentials_from_elements_at_0_K_eV": {"Ge": -0.83, "B": -3.05}, "in_equilibrium_with": ["elemental Bi", "solid GeO₂ from the Materials Project"]}}, "ground_state": {"method": "r²SCAN", "program": "our DFT code", "energy_above_hull_meV_per_atom": 0, "magnetic_order": "none"}, "notes_on_the_results": {"notes": ["Charges from +1 to −1 were calculated, in a supercell of 120 atoms whose images lie 8.5 Å apart. There, at one mean-value k-point, away from Γ, VASP relaxed 14 defect structures with PBEsol, and then, with r²SCAN, the best at each charge that the defect held. A relaxation stops, often at its first step in the second functional, once it is predicted to gain under 4 meV more in the first or 8 meV in the second, and that gain is counted. One that runs out of steps may have up to 50 meV left. The size correction (after Kumagai and Oba) uses a static permittivity of 11 to 26 by axis. Of three sites it is on the one that is lowest at a charge of +1, by 0.08 and 0.39 eV in PBEsol. Its other charges were started only there, and on another site its levels may differ.", "Aligned by the mean electrostatic potential, HSE06's valence-band top lies 0.72 eV below r²SCAN's, and its conduction-band bottom 0.23 eV above r²SCAN's, whose gap is 3.98 eV with the supercell's settings. These values leave out spin–orbit coupling, which narrows the ground state's gap by 0.54 eV. Unless it is said below, a deep level stays put while those edges move, so its depth changes by that edge's shift.", "The formation energies and levels are from single points in our DFT code with r²SCAN, at the same k-point, on the structures that VASP relaxed: the perfect cell's and the defect's at charges of +1, 0 and −1. The elements' energies are our DFT code's too, as the chemical potentials are. The structures, the spins and the orbitals that decide which states count are VASP's. So are r²SCAN's own gap and band edges above.", "The level (+1/−1) takes more than one electron at once (negative U), and there the charge 0 lies 0.54 eV higher.", "At a charge of +1, it has 4 O at 1.71 to 1.76 Å, where B had 4 O at 1.45 to 1.52 Å. At a charge of −1, it has 4 O at 1.80 to 1.91 Å, where B had 4 O at 1.45 to 1.52 Å, and lies 0.5 Å off the site, and one O atom has moved 1.4 Å off its site.", "O₂ is taken as no richer than at 1000 K and 1 bar, and all else is at 0 K. With the Fermi level less than 1.23 eV above the valence-band top its energy is below zero, so it would form until it had pushed the Fermi level back. The supercell's shape and volume were held, and the strain around this Ge reaches its images, so the formation energies may be too high or too low.", "Another form of this crystal is 4 meV per atom lower, so this one may be unstable to a distortion that this supercell can't hold.", "The remaining notes are on the crystal's structure and ground state.", "Without spin–orbit coupling, a wide gap in r²SCAN of an oxide of Bi is typically within about 10% of the measured edge of absorption."]}, "run_times": {"this_property": ["Our DFT code, r²SCAN single point, 5 runs: from 19 s (40 atoms, 24 k-points) to 49 s (120 atoms, 1 k-point) on 4 vCPUs, summing to 2.9 min.", "Our DFT code, HSE06 single point with band energies (40 atoms, 20 k-points, bands at 4 k-points): 2.9 min on 16 vCPUs (AMD EPYC).", "Our DFT code, r²SCAN single point with band energies (40 atoms, 56 k-points, bands at 4 k-points): 15 s on 16 vCPUs (AMD EPYC).", "Our DFT code, r²SCAN DFPT Γ-point phonons, permittivity and Born charges with their ground state (40 atoms, 24 k-points, further k-points of its own for the field's response): 87 s on 16 vCPUs (AMD EPYC).", "pydefect, finite-size charge corrections, 14 runs: 2 to 3 s each on 4 vCPUs, summing to 33 s.", "Its runs, timed or not, include those on the perfect crystal, and any on an element, but not those behind its hull of competing phases."]}}